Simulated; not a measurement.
{"formula": "LiBaB9O15", "space_group": "R3c", "property": "spin–orbit splittings at the band edges", "method": {"name": "r²SCAN with spin–orbit coupling", "program": "dft", "known_error": "In our tests on 11 semiconductors with no atom heavier than tellurium, r²SCAN's split-off energies were typically 5% under the measured ones (in Carrier and Wei, arXiv:cond-mat/0403409), while its gaps are usually too narrow, and its spin splittings have had only one test against measurement (Sakano et al., arXiv:1205.3005)."}, "notes": ["The bands, and so the gap, were made self-consistent with spin–orbit coupling, with no atom moved.", "The remaining notes are on the crystal's structure and ground state.", "The gap in r²SCAN is typically 20 to 30% too narrow, by our tests."], "caution": "The crystal's structure or ground state is in some doubt; see the notes after the results.", "structure": {"cell": {"a": 10.996, "c": 17.075}, "sites": [["Li", "6a", 0, 0, -0.0285], ["Ba", "6a", 0, 0, 0.2096], ["B", "18b", 0.065, 0.4639, 0.0593], ["B", "18b", 0.0983, 0.3349, 0.7869], ["B", "18b", 0.1297, 0.3985, 0.1816], ["O", "18b", 0.0023, 0.1731, 0.4544], ["O", "18b", 0.0169, 0.2681, 0.1758], ["O", "18b", 0.0788, 0.3972, 0.3977], ["O", "18b", 0.1048, 0.5535, 0.4971], ["O", "18b", 0.2259, 0.111, 0.5767]], "relaxed_in": "r²SCAN", "starting_structure": "a calculated one from the Materials Project"}, "values": {"r²SCAN_gap_without_the_coupling_eV": 6.25, "r²SCAN_gap_with_the_coupling_eV": 6.25, "valence_top_at": "Γ", "conduction_bottom_at": "Γ", "valence_spin_splitting_meV": 0, "valence_spin_splitting_coefficient_α_eV_Å": "under 0.05", "conduction_spin_splitting_meV": 0, "conduction_spin_splitting_coefficient_α_eV_Å": "under 0.05"}, "ground_state": {"method": "r²SCAN", "program": "dft", "energy_above_hull_meV_per_atom": 0, "magnetic_order": "none"}, "notes_on_the_results": {"notes": ["Without the coupling, neither edge is a threefold level that lies clear of the other bands, so no split-off energy is given.", "Spins at the valence edge: the band's two branches lie within 1 meV of each other. Near Γ they have no splitting that is linear in k, or one with a coefficient under 0.05 eV Å.", "Spins at the conduction edge: the band's two branches lie within 1 meV of each other. Near Γ they have no splitting that is linear in k, or one with a coefficient under 0.05 eV Å.", "The remaining notes are on the crystal's structure and ground state.", "The crystal's relaxation moved far from the starting structure."]}, "run_times": {"this_property": ["r²SCAN+SOC single point with band energies (52 atoms, 3×3×3 k-mesh, with a search for the band edges over many further k-points): 1.9 min on 16 vCPUs (AMD EPYC)."]}}